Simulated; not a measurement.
{"formula": "In3GaAs4", "space_group": "P-43m", "property": "point defect", "of": {"defect": "Ga on In's site"}, "method": {"name": "DD-RSH-CAM supercell at one k-point, with the atoms held where r²SCAN+rVV10 left them after a search in PBEsol, and corrected for its size", "program": "VASP 6.6.1, with our DFT code for the band gap and the permittivities, and pydefect 0.10.1 for the correction", "known_error": "This sort of defect wasn't checked systematically, but donors' levels deeper than 0.1 eV were 0.4 eV from measured ones on average, and anion vacancies' 0.2 eV."}, "notes": ["Those differ slightly, which adds to the error of any difference between the runs, and can by itself fail a check.", "Charges from +2 to −2 were calculated, in a supercell of 48 atoms whose images lie 10.3 Å apart. There, at one mean-value k-point, away from Γ, VASP relaxed 13 defect structures with PBEsol, and then, with r²SCAN+rVV10, the best at each charge that the defect held. A relaxation stops, often at its first step in the second functional, once it is predicted to gain under 4 meV more in the first or 8 meV in the second, and that gain is counted. One that runs out of steps may have up to 50 meV left. The size correction (after Kumagai and Oba) uses a static permittivity of 14.5, from our DFT code's perturbation theory with r²SCAN. That functional gives this crystal a direct gap of only 0.28 eV, so the permittivity is a rough one, from a coarse k-mesh that avoids the points of high symmetry.", "An electron that might trap itself beside it wasn't sought. Only the nearest neighbours are listed, so longer bonds may be left out."], "caution": "The crystal's structure or ground state is in some doubt; see the notes after the results.", "structure": {"cell": {"a": 5.973}, "sites": [["In", "3c", 0, 0.5, 0.5], ["Ga", "1a", 0, 0, 0], ["As", "4e", 0.2395, 0.2395, 0.2395]], "relaxed_in": "r²SCAN+rVV10", "starting_structure": "an ordered model of a disordered alloy, made by putting other elements into a structure from the Materials Project or the Crystallography Open Database and relaxing it with the learned potential PET-OMat"}, "values": {"host_band_gap_eV": 0.66, "stable_charges": [0], "transition_levels": []}, "ground_state": {"method": "r²SCAN+rVV10", "program": "our DFT code", "energy_above_hull_meV_per_atom": 15, "magnetic_order": "none"}, "notes_on_the_results": {"notes": ["VASP then ran DD-RSH-CAM on one of the defect's structures and on the perfect cell, with the atoms held. Those are the states that were stable in r²SCAN or might become so, and the hybrid hasn't tested any other charge. The valence-band top is the perfect cell's highest level, moved by r²SCAN's step from its k-point to the true top, and the gap of 0.7 eV is DD-RSH-CAM's by our DFT code. DD-RSH-CAM's share of exact exchange falls from 100% at short range to 8% at long range, which is the inverse of the crystal's electronic permittivity, and is half way between at 0.4 Å.", "The defect is neutral at every Fermi level, with no level found in the gap. No positive state was found to be stable in the gap. No negative state was found to be stable in the gap.", "Counting from the valence-band top, the study from r²SCAN+rVV10's energies, in HSE06's gap of 0.6 eV, has no level in the gap.", "At a charge of 0, it has 4 As at 2.48 Å, where In had 4 As at 2.62 Å.", "The remaining notes are on the crystal's structure and ground state.", "In r²SCAN+rVV10, a gap as narrow as this crystal's is often half the real one, or less."]}, "run_times": {"this_property": ["Our DFT code, r²SCAN DFPT permittivity and Born charges with their ground state (8 atoms, 256 k-points, 256-point k-mesh for the density and further k-points of its own for the field's response): 31 s on 16 vCPUs (AMD EPYC).", "Our DFT code, RPA@r²SCAN dielectric matrix at one q-point with its ground state (8 atoms, 4 k-points, 889 empty bands, 150 eV screening cutoff): 10 s on 16 vCPUs (AMD EPYC).", "Our DFT code, DD-RSH-CAM single point (8 atoms, 5×5×5 k-mesh): 32 s on 16 vCPUs (AMD EPYC).", "Our DFT code, DD-RSH-CAM's screened stand-in single point with band energies, 2 runs (8 atoms, 5×5×5 k-mesh): 38 s (bands at 1 k-point) and 62 s (bands at 3 k-points) on 16 vCPUs (AMD EPYC).", "Our DFT code, r²SCAN single point, 2 runs (8 atoms): 9 s (54 k-points) and 15 s (256 k-points) on 4 vCPUs (Intel Xeon).", "Our DFT code, r²SCAN single point with band energies, 4 runs (8 atoms): from 9 s (5×5×5 k-mesh, bands at 4 k-points) to 16 s (108 k-points, bands at 51 k-points) on 4 vCPUs, summing to 47 s.", "Our DFT code, HSE06 single point with band energies, 2 runs (8 atoms, 5×5×5 k-mesh): 37 s (bands at 1 k-point) and 44 s (bands at 3 k-points) on 16 vCPUs (AMD EPYC).", "Our DFT code, r²SCAN DFPT permittivity and Born charges with their ground state (8 atoms, 54 k-points): 3.3 min on 4 vCPUs (Intel Xeon).", "Our DFT code, r²SCAN DFPT Γ-point phonons with their ground state (8 atoms, 54 k-points): 17 min on 4 vCPUs (Intel Xeon).", "pydefect, finite-size charge corrections, 13 runs: 2 to 4 s each on 4 vCPUs (Intel Xeon), summing to 28 s.", "Its runs, timed or not, include those on the perfect crystal, and the semilocal search for the defect's structures."]}}